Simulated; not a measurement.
{"formula": "Al4SnO7", "space_group": "Pmn2_1", "property": "surface energy and band edges", "of": {"face": "(1 0 0)", "termination": "half a plane of SnO, with AlO at 1.54 Å beneath it as cut"}, "method": {"name": "r²SCAN on a slab, with HSE06 for the band edges that are marked so", "program": "dft", "known_error": "In our tests on ten faces, ionisation energies were on average 0.4 eV off in HSE06 and 0.8 in r²SCAN, and up to 1.1 and 1.7 too low (MgO), and seven faces' affinities 0.3 and 0.4 eV off on average, and up to 0.9 and 1.2; the surface energy is untested."}, "notes": ["The cut parts groups that share a corner in the crystal, and leaves the bridging O on only one of them. Such a face may bond again in a way that wasn't found, and lie much lower.", "The band edges are the crystal's own, and leave out the face's states in the gap.", "The cut leaves half of one plane on each side, and a face that ends in a whole plane can have very different values.", "The cut breaks 3.9 Al–O (1.76 Å) and 3.9 Sn–O (2.20 Å) bonds per nm², for the two new faces together.", "The slab is bare and stoichiometric. A learned potential (PET-OMat) chose its cut and starting positions, from which r²SCAN relaxed it, with its middle held. A reconstruction may have been missed.", "The values leave out spin–orbit coupling.", "The remaining notes are on the crystal's structure and ground state.", "The gap in r²SCAN is typically 20 to 30% too narrow, by our tests."], "structure": {"cell": {"a": 12.64, "b": 5.177, "c": 4.966}, "sites": [["Al", "4b", 0.1207, 0.1699, 0], ["Al", "4b", 0.2443, 0.6732, 0.0139], ["Sn", "2a", 0, 0.6663, 0.3401], ["O", "2a", 0, 0.3104, 0.1005], ["O", "4b", 0.1237, 0.8375, 0.0835], ["O", "4b", 0.1479, 0.1957, 0.6646], ["O", "4b", 0.2199, 0.3643, 0.1676]], "relaxed_in": "r²SCAN", "starting_structure": "a calculated one from the Alexandria database", "slab": {"atoms": 96, "thickness_A": 25.3, "surface_cell": {"a": 5.18, "b": 9.93, "gamma": 90.0}}}, "values": {"surface_energy_J_per_m2": 1.06, "ionisation_energy_eV": 6.32, "electron_affinity_eV": 2.36, "ionisation_energy_hse06_eV": 6.75, "electron_affinity_hse06_eV": 2.08, "gap_at_face_eV": 3.68, "empty_surface_states_below_conduction_bottom_eV": 0.29, "tensile_surface_stress_averaged_over_directions_N_per_m": -0.4, "outer_atoms_move_out_from_slab_middle_A": {"Sn": -0.07, "O": -0.03}}, "ground_state": {"method": "r²SCAN", "program": "dft", "energy_above_hull_meV_per_atom": 110, "magnetic_order": "none"}, "notes_on_the_results": {"notes": ["Another cut of this face gives 1.06 J/m², as the mean of its two sides."]}, "run_times": {"this_property": ["The learned potential PET-OMat, first guess at the structure, which DFT may not use (24 atoms): 13 s on 4 vCPUs (AMD EPYC).", "The learned potential PET-OMat, screening and relaxations of candidate slabs, 5 runs: from 2.5 min (at most 128 atoms, 1 face) to 9.8 min (at most 128 atoms, 13 faces) on 16 vCPUs (AMD EPYC), summing to 25 min.", "r²SCAN single point, 17 runs: from 8 s (72 atoms, 3 k-points, cell with vacuum) to 4.3 min (120 atoms, 44 k-points, cell with vacuum) on 16 vCPUs (AMD EPYC), summing to 13 min.", "r²SCAN single point, 7 runs: from 13 s (24 atoms, 9 k-points, cell with vacuum) to 39 s (48 atoms, 24 k-points) on 4 vCPUs (AMD EPYC), summing to 2.8 min.", "r²SCAN relaxation in a fixed cell, 10 runs (cell with vacuum): from 14 s (24 atoms, 16 k-points, 5 steps) to 82 s (120 atoms, 8 k-points, 7 steps) on 16 vCPUs (AMD EPYC), summing to 7.3 min.", "r²SCAN single point with band energies, 5 runs (cell with vacuum): from 55 s (48 atoms, 20 k-points, bands at 38 k-points) to 2.1 min (120 atoms, 10 k-points, bands at 18 k-points) on 16 vCPUs (AMD EPYC), summing to 8.1 min.", "r²SCAN single point with band energies, 2 runs (24 atoms, bands at 1 k-point): 11 s (18 k-points) and 13 s (30 k-points) on 4 vCPUs (AMD EPYC).", "HSE06 single point with band energies (24 atoms, 18 k-points, bands at 1 k-point): 20 s on 16 vCPUs (AMD EPYC).", "HSE06 single point, 5 runs (cell with vacuum): from 19 s (24 atoms, 9 k-points) to 83 s (72 atoms, 3 k-points) on 16 vCPUs (AMD EPYC), summing to 4.3 min.", "Together these used 16 vCPU-hours.", "These runs were for 6 cuts of its faces together."]}}